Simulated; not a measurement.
{"formula": "Ni(NO3)2", "space_group": "R-3", "property": "band gap", "method": {"name": "HSE06, without phonons or spin–orbit coupling", "program": "dft", "known_error": "In our tests on 44 magnetic insulators of 3d metals, HSE06 missed the measured gap, mostly an edge of absorption, by 0.7 eV on average, and was usually too wide."}, "notes": ["The least direct gap is taken within one spin.", "The nitrate ion also absorbs light near 4.1 eV, by an excitation within the ion, which a band gap leaves out (in water at 303 nm: Holliman et al., 2017, Sci. Rep. 7, 11105).", "Excitations within a partly filled d shell can absorb light far below this gap.", "Coordinates of k are in the reciprocal axes of the conventional cell.", "The remaining notes are on the crystal's structure and ground state.", "r²SCAN+U can choose the wrong magnetic order, or give one to a crystal that really has none."], "caution": "The crystal's structure or ground state is in some doubt; see the notes after the results.", "values": {"band_gap_eV": 4.94, "gap_type": "between opposite spins", "valence_top_at": "Γ", "conduction_bottom_at": "zone-boundary point k = (0, 1, 0.5)", "least_direct_gap_eV": 5.22, "least_direct_gap_at": "Γ", "sizes_of_the_largest_moments_within_atomic_spheres_μB": {"Ni": 1.75}}, "structure": {"cell": {"a": 10.371, "c": 12.689}, "sites": [["Ni", "3a", 0, 0, 0], ["Ni", "9e", 0.5, 0, 0], ["N", "6c", 0, 0, 0.3334], ["N", "18f", 0.0449, 0.2758, 0.1162], ["O", "18f", 0.0109, 0.6368, 0.6207], ["O", "18f", 0.0063, 0.883, 0.6666], ["O", "18f", 0.0331, 0.6037, 0.1425], ["O", "18f", 0.068, 0.1686, 0.1125]], "relaxed_in": "r²SCAN+U (U = 2.4 eV on Ni)", "starting_structure": "a calculated one from the Open Quantum Materials Database"}, "ground_state": {"method": "r²SCAN+U", "program": "dft", "energy_above_hull_meV_per_atom": 0, "band_gap_eV": 3.55, "magnetic_order": "ferromagnetic", "kind_of_order_is_decided_in_this_method": false}, "notes_on_the_results": {"notes": ["The valence top is in the majority spin, and the conduction bottom in the other.", "The remaining notes are on the crystal's structure and ground state.", "The magnetic order is undecided, since the lowest states are too close to rank with confidence.", "The gap depends on the order: in r²SCAN+U and on the same k-points, another state, with opposed spins and no net moment, has a gap that is 0.15 eV wider."]}, "run_times": {"this_property": ["HSE06 single point with band energies (36 atoms, 3×3×3 k-mesh, bands at 3 k-points, spin-polarised): 85 s on 16 vCPUs (AMD EPYC)."]}}